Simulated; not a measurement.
{"formula": "Na2Se2O7", "space_group": "P-1", "property": "electric field gradients and quadrupole couplings", "method": {"name": "r²SCAN", "program": "dft", "known_error": "In our tests on 74 crystals, 83 quadrupole couplings of various elements lay typically 10% from the measured ones, and within 25% four times in five, though small ones can be far off."}, "notes": ["The gradients are for atoms at rest. Vzz is the tensor's principal value of largest size. A coupling is the size of eQVzz/h, for the isotope's tabulated quadrupole moment Q (Stone, IAEA, INDC(NDS)-0833, 2021). A site's number counts its element's sites in the structure's order.", "The remaining notes are on the crystal's structure and ground state.", "The gap in r²SCAN is typically 20 to 30% too narrow, by our tests."], "caution": "Some of these results are doubtful; see the notes after them.", "structure": {"cell": {"a": 6.974, "b": 6.96, "c": 7.053, "alpha": 82.28, "beta": 65.88, "gamma": 81.57}, "sites": [["Na", "2i", 0.2305, 0.3517, 0.3974], ["Na", "2i", 0.2449, 0.9293, 0.7653], ["Se", "2i", 0.2516, 0.8615, 0.2802], ["Se", "2i", 0.3058, 0.4033, 0.8627], ["O", "2i", 0.1468, 0.4239, 0.1019], ["O", "2i", 0.1329, 0.6904, 0.4489], ["O", "2i", 0.132, 0.9701, 0.1352], ["O", "2i", 0.2452, 0.2727, 0.7267], ["O", "2i", 0.3337, 0.0085, 0.3861], ["O", "2i", 0.4056, 0.6016, 0.7363], ["O", "2i", 0.4785, 0.7477, 0.0873]], "relaxed_in": "r²SCAN", "starting_structure": "a calculated one from the Materials Project"}, "values": {"sites": {"Na1": {"Vzz_1e21_V_per_m2": -0.34, "asymmetry": 0.73, "Vzz_axis": "at 23° to its shortest bond (to O)", "isotope": "23Na", "quadrupole_coupling_size_MHz": 0.86, "highest_NQR_line_MHz": 0.467}, "Na2": {"Vzz_1e21_V_per_m2": 0.78, "asymmetry": 0.99, "isotope": "23Na", "quadrupole_coupling_size_MHz": 1.97, "highest_NQR_line_MHz": 1.13}, "Se1": {"Vzz_1e21_V_per_m2": 14.1, "asymmetry": 0.07}, "Se2": {"Vzz_1e21_V_per_m2": 17.9, "asymmetry": 0.18}, "O1": {"Vzz_1e21_V_per_m2": 18.5, "asymmetry": 0.18, "isotope": "17O", "quadrupole_coupling_size_MHz": 11.4, "highest_NQR_line_MHz": 3.41}, "O2": {"Vzz_1e21_V_per_m2": 17.9, "asymmetry": 0.18, "isotope": "17O", "quadrupole_coupling_size_MHz": 11.1, "highest_NQR_line_MHz": 3.29}, "O3": {"Vzz_1e21_V_per_m2": 18.1, "asymmetry": 0.21, "isotope": "17O", "quadrupole_coupling_size_MHz": 11.2, "highest_NQR_line_MHz": 3.33}, "O4": {"Vzz_1e21_V_per_m2": 18.2, "asymmetry": 0.14, "isotope": "17O", "quadrupole_coupling_size_MHz": 11.3, "highest_NQR_line_MHz": 3.36}, "O5": {"Vzz_1e21_V_per_m2": 17.8, "asymmetry": 0.14, "isotope": "17O", "quadrupole_coupling_size_MHz": 11.0, "highest_NQR_line_MHz": 3.29}, "O6": {"Vzz_1e21_V_per_m2": 18.0, "asymmetry": 0.24, "isotope": "17O", "quadrupole_coupling_size_MHz": 11.2, "highest_NQR_line_MHz": 3.31}, "O7": {"Vzz_1e21_V_per_m2": 16.3, "asymmetry": 0.83, "isotope": "17O", "quadrupole_coupling_size_MHz": 10.1, "highest_NQR_line_MHz": 2.75}}}, "ground_state": {"method": "r²SCAN", "program": "dft", "energy_above_hull_meV_per_atom": 0, "magnetic_order": "none"}, "notes_on_the_results": {"notes": ["Where the asymmetry is near 1, Vzz's sign and axis say little.", "The remaining notes are on the crystal's structure and ground state.", "Learned potentials relaxed some other structures of this formula and put them higher, and DFT didn't calculate them, so one may still be lower."]}, "run_times": {"this_property": ["r²SCAN single point with electric field gradients (22 atoms, 140 k-points): 14 s on 16 vCPUs (AMD EPYC)."]}}